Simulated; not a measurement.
{"formula": "Na2CuInF8", "space_group": "P-1", "property": "Bader charges", "method": {"name": "r²SCAN, with Bader's analysis of the density", "program": "our DFT code", "known_error": "In our tests on over 100 crystals, our DFT code's and VASP's mean charges of an element differed by 0.01 e in the median, and by about 0.3 e at most, in perchlorates, where our DFT code's match a calculation with all the electrons."}, "notes": ["Sites are numbered by element in the order of the structure's list, and are given only where an element's atoms differ by 0.05 e or more.", "A Bader charge is not an oxidation state: in a salt it's usually smaller, and in an alloy it also counts how the atoms share the space.", "Our own script averages the atoms' charges, and gives any maximum of the density on a bond between two like atoms of a non-metal or metalloid to those atoms.", "The remaining notes are on the crystal's structure and ground state.", "In our tests on oxides and fluorides of Cu or Ag that is beyond divalent, the gap in r²SCAN was typically 45 to 65% narrower than HSE06's, which may itself be too wide."], "structure": {"cell": {"a": 4.186, "b": 5.286, "c": 6.977, "alpha": 84.48, "beta": 87.81, "gamma": 83.67}, "sites": [["Na", "2i", 0.4579, 0.5145, 0.7489], ["Cu", "1a", 0, 0, 0], ["In", "1b", 0, 0, 0.5], ["F", "2i", 0.0899, 0.2735, 0.2795], ["F", "2i", 0.1222, 0.1636, 0.7795], ["F", "2i", 0.3436, 0.7773, -0.0032], ["F", "2i", 0.415, 0.7696, 0.4667]], "relaxed_in": "r²SCAN", "starting_structure": "a calculated one from the Alexandria database"}, "values": {"mean_charges_e": {"Na": 0.91, "Cu": 1.61, "In": 2.19, "F": -0.7}, "charges_of_unlike_sites_e": {"F1": -0.79, "F2": -0.63, "F3": -0.62, "F4": -0.77}, "mean_basin_volumes_Å3": {"Na": 8.0, "Cu": 9.0, "In": 11.6, "F": 14.5}}, "ground_state": {"method": "r²SCAN", "program": "our DFT code", "energy_above_hull_meV_per_atom": 78, "magnetic_order": "none"}, "run_times": {"this_property": ["Our DFT code, r²SCAN single point with Bader charges (12 atoms, 252 k-points): 13 s on 16 vCPUs (Intel Xeon)."]}}